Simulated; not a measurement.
{"formula": "CuNiPtO4", "space_group": "Imma", "property": "Bader charges", "method": {"name": "r²SCAN+U (U = 3 eV on Cu and 2.4 eV on Ni), with Bader's analysis of the density", "program": "our DFT code", "known_error": "In our tests on over 100 crystals, our DFT code's and VASP's mean charges of an element differed by 0.01 e in the median, and by about 0.3 e at most, in perchlorates, where our DFT code's match a calculation with all the electrons."}, "notes": ["Sites are numbered by element in the order of the structure's list, and are given only where an element's atoms differ by 0.05 e or more.", "A Bader charge is not an oxidation state: in a salt it's usually smaller, and in an alloy it also counts how the atoms share the space.", "Our own script averages the atoms' charges, and gives any maximum of the density on a bond between two like atoms of a non-metal or metalloid to those atoms.", "The values leave out spin–orbit coupling.", "The remaining notes are on the crystal's structure and ground state.", "In our tests on ten oxides and oxychlorides of divalent Cu, the gap in r²SCAN with a U missed measured ones by 0.4 eV on average, and was from 1.0 too narrow to 0.4 too wide.", "r²SCAN+U can choose the wrong magnetic order, or give one to a crystal that really has none.", "Where Cu is beyond divalent, the gap and the moments can be false: r²SCAN with a U gave both to LaCuO₃, whose films are paramagnetic metals (Wang et al., arXiv:2504.07369, 2025)."], "caution": "The crystal's structure or ground state is in some doubt; see the notes after the results.", "values": {"mean_charges_e": {"Cu": 1.16, "Ni": 1.34, "Pt": 1.6, "O": -1.02}, "charges_of_unlike_sites_e": {"O1": -1.06, "O2": -0.99}, "mean_basin_volumes_Å3": {"Cu": 11.7, "Ni": 8.5, "Pt": 12.2, "O": 11.1}}, "structure": {"cell": {"a": 5.859, "b": 5.987, "c": 8.759}, "sites": [["Cu", "4e", 0, 0.25, 0.6479], ["Ni", "4c", 0.25, 0.25, 0.25], ["Pt", "4a", 0, 0, 0], ["O", "8h", 0, 0.0129, 0.2294], ["O", "8i", 0.2318, 0.25, 0.013]], "relaxed_in": "r²SCAN+U (U = 3 eV on Cu and 2.4 eV on Ni)", "starting_structure": "a calculated one from the Alexandria database"}, "ground_state": {"method": "r²SCAN+U", "program": "our DFT code", "energy_above_hull_meV_per_atom": 24, "magnetic_order": "antiferromagnetic", "kind_of_order_is_decided_in_this_method": false}, "notes_on_the_results": {"notes": ["The remaining notes are on the crystal's structure and ground state.", "The magnetic order is undecided, since the lowest states are too close to rank with confidence.", "The ground state's band edges weren't searched for again with spin–orbit coupling, so its gap with that may be too wide."]}, "run_times": {"this_property": ["Our DFT code, r²SCAN+U single point with Bader charges (28 atoms, 288 k-points, spin-polarised): 1.8 min on 16 vCPUs (AMD EPYC)."]}}